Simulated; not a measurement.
{"series": "Core levels after adsorption of HfF4 on TiN(111)", "what_changes": "how the surface is ended", "about": "These values are gathered from the members' own records, and the series may have further members that aren't given here. A pair of members is compared in the methods that have both. The methods disagree on it if two put it in opposite orders, each by more than any stated margin, and it's otherwise too close to tell if one is within that margin. Signs are counted likewise. A percentage is null where the mean size is within the margin. Agreement between methods doesn't show that they're right.", "quantities": [{"quantity": "Hf 4f7/2 binding energy from the Fermi level, in eV", "methods_and_checks": ["Plane-wave PAW DFT in VASP 6.6.1, as the difference of total energies with and without a core hole, corrected on a surface for the hole's periodic images. Each functional takes the same structure, which r²SCAN+rVV10 in our DFT code relaxed, mostly from a learned potential's proposal. Each element's binding energies are tied to one measured line, so the functionals' agreement on their size shows little, and it's their changes between members that test them. The runs have a frozen core, and on our test molecules r²SCAN's 2p shifts of Al, Si, P and S were on average 6 to 7% larger than all-electron PySCF's, by up to 0.6 eV, and some metals' were off by as large a share or more. A small shift whose initial- and final-state parts nearly cancel can be off by a larger one. A member with unlike atoms of an element gives the sort that its note names. Unless the quantity names an element, that atom can be of another element from one member to the next, as the one that binds comes first. Outside metals each face has its own zero, its vacuum level, so a change of binding energy between faces includes that of their potentials, and spectra wouldn't show it as it stands. Members can differ in their site and coverage, and their own records have the known errors."], "members": [{"member": "TiN(111), with a full layer of NH in the places of the next N", "note": "4f7/2 of Hf in HfF4, bonded to 4 F, and to 3 N of the surface; its sort is unchecked against measurements", "r²SCAN": 16.42, "RPBE": 16.1, "PBEsol": 15.98}, {"member": "TiN(111), with a full layer of O in the places of the next N, and H on one O in three", "note": "4f7/2 of Hf in HfF4, bonded to 4 F, and to O of the surface; its sort is unchecked against measurements", "r²SCAN": 17.58, "RPBE": 17.33, "PBEsol": 17.2}], "agreement": {"margin": 0.1, "all methods": {"on_each_member's_sign": {"agree": 2, "disagree": 0}, "on_each_pair's_order": {"agree": 1, "disagree": 0}}, "RPBE against r²SCAN": {"on_each_member's_sign": {"agree": 2, "disagree": 0}, "on_each_pair's_order": {"agree": 1, "disagree": 0}, "mean_difference": -0.285, "mean_absolute_difference_as_percent_of_the_mean_size": 1.7, "mean_absolute_difference_in_changes_between_members_as_percent_of_their_mean_size": 6.0}, "PBEsol against r²SCAN": {"on_each_member's_sign": {"agree": 2, "disagree": 0}, "on_each_pair's_order": {"agree": 1, "disagree": 0}, "mean_difference": -0.41, "mean_absolute_difference_as_percent_of_the_mean_size": 2.4, "mean_absolute_difference_in_changes_between_members_as_percent_of_their_mean_size": 5.2}}}, {"quantity": "shift from free HfF4's Hf bonded to 4 F, in eV", "methods_and_checks": ["Plane-wave PAW DFT in VASP 6.6.1, as the difference of total energies with and without a core hole, corrected on a surface for the hole's periodic images. Each functional takes the same structure, which r²SCAN+rVV10 in our DFT code relaxed, mostly from a learned potential's proposal. Each element's binding energies are tied to one measured line, so the functionals' agreement on their size shows little, and it's their changes between members that test them. The runs have a frozen core, and on our test molecules r²SCAN's 2p shifts of Al, Si, P and S were on average 6 to 7% larger than all-electron PySCF's, by up to 0.6 eV, and some metals' were off by as large a share or more. A small shift whose initial- and final-state parts nearly cancel can be off by a larger one. A member with unlike atoms of an element gives the sort that its note names. Unless the quantity names an element, that atom can be of another element from one member to the next, as the one that binds comes first. Outside metals each face has its own zero, its vacuum level, so a change of binding energy between faces includes that of their potentials, and spectra wouldn't show it as it stands. Members can differ in their site and coverage, and their own records have the known errors."], "members": [{"member": "TiN(111), with a full layer of NH in the places of the next N", "note": "4f7/2 of Hf in HfF4, bonded to 4 F, and to 3 N of the surface; counted from free HfF4's Hf bonded to 4 F; its sort is unchecked against measurements", "r²SCAN": -6.36, "RPBE": -6.32, "PBEsol": -6.34}, {"member": "TiN(111), with a full layer of O in the places of the next N, and H on one O in three", "note": "4f7/2 of Hf in HfF4, bonded to 4 F, and to O of the surface; counted from free HfF4's Hf bonded to 4 F; its sort is unchecked against measurements", "r²SCAN": -4.15, "RPBE": -4.12, "PBEsol": -4.09}], "agreement": {"margin": 0.1, "all methods": {"on_each_member's_sign": {"agree": 2, "disagree": 0}, "on_each_pair's_order": {"agree": 1, "disagree": 0}}, "RPBE against r²SCAN": {"on_each_member's_sign": {"agree": 2, "disagree": 0}, "on_each_pair's_order": {"agree": 1, "disagree": 0}, "mean_difference": 0.035, "mean_absolute_difference_as_percent_of_the_mean_size": 0.7, "mean_absolute_difference_in_changes_between_members_as_percent_of_their_mean_size": 0.5}, "PBEsol against r²SCAN": {"on_each_member's_sign": {"agree": 2, "disagree": 0}, "on_each_pair's_order": {"agree": 1, "disagree": 0}, "mean_difference": 0.04, "mean_absolute_difference_as_percent_of_the_mean_size": 0.8, "mean_absolute_difference_in_changes_between_members_as_percent_of_their_mean_size": 1.8}}}, {"quantity": "F 1s binding energy from the Fermi level, in eV", "methods_and_checks": ["Plane-wave PAW DFT in VASP 6.6.1, as the difference of total energies with and without a core hole, corrected on a surface for the hole's periodic images. Each functional takes the same structure, which r²SCAN+rVV10 in our DFT code relaxed, mostly from a learned potential's proposal. Each element's binding energies are tied to one measured line, so the functionals' agreement on their size shows little, and it's their changes between members that test them. The runs have a frozen core, and on our test molecules r²SCAN's 2p shifts of Al, Si, P and S were on average 6 to 7% larger than all-electron PySCF's, by up to 0.6 eV, and some metals' were off by as large a share or more. A small shift whose initial- and final-state parts nearly cancel can be off by a larger one. A member with unlike atoms of an element gives the sort that its note names. Unless the quantity names an element, that atom can be of another element from one member to the next, as the one that binds comes first. Outside metals each face has its own zero, its vacuum level, so a change of binding energy between faces includes that of their potentials, and spectra wouldn't show it as it stands. Members can differ in their site and coverage, and their own records have the known errors."], "members": [{"member": "TiN(111), with a full layer of NH in the places of the next N", "note": "1s of F in HfF4, bonded to Hf; its sort is unchecked against measurements", "r²SCAN": 683.73, "RPBE": 683.61, "PBEsol": 683.72}, {"member": "TiN(111), with a full layer of O in the places of the next N, and H on one O in three", "note": "1s of F in HfF4, bonded to Hf; the mean of 1 at 685.33 and 3 at 686.09 in r²SCAN; its own record has a doubt; its sort is unchecked against measurements. With a hole in every cell the work function is under 2 eV, so the species probably draws too many electrons.", "r²SCAN": 685.9, "RPBE": 685.79, "PBEsol": 685.84}], "agreement": {"margin": 0.1, "all methods": {"on_each_member's_sign": {"agree": 2, "disagree": 0}, "on_each_pair's_order": {"agree": 1, "disagree": 0}}, "RPBE against r²SCAN": {"on_each_member's_sign": {"agree": 2, "disagree": 0}, "on_each_pair's_order": {"agree": 1, "disagree": 0}, "mean_difference": -0.115, "mean_absolute_difference_as_percent_of_the_mean_size": 0.0, "mean_absolute_difference_in_changes_between_members_as_percent_of_their_mean_size": 0.5}, "PBEsol against r²SCAN": {"on_each_member's_sign": {"agree": 2, "disagree": 0}, "on_each_pair's_order": {"agree": 1, "disagree": 0}, "mean_difference": -0.035, "mean_absolute_difference_as_percent_of_the_mean_size": 0.0, "mean_absolute_difference_in_changes_between_members_as_percent_of_their_mean_size": 2.3}}}, {"quantity": "shift from free HfF4's F bonded to Hf, in eV", "methods_and_checks": ["Plane-wave PAW DFT in VASP 6.6.1, as the difference of total energies with and without a core hole, corrected on a surface for the hole's periodic images. Each functional takes the same structure, which r²SCAN+rVV10 in our DFT code relaxed, mostly from a learned potential's proposal. Each element's binding energies are tied to one measured line, so the functionals' agreement on their size shows little, and it's their changes between members that test them. The runs have a frozen core, and on our test molecules r²SCAN's 2p shifts of Al, Si, P and S were on average 6 to 7% larger than all-electron PySCF's, by up to 0.6 eV, and some metals' were off by as large a share or more. A small shift whose initial- and final-state parts nearly cancel can be off by a larger one. A member with unlike atoms of an element gives the sort that its note names. Unless the quantity names an element, that atom can be of another element from one member to the next, as the one that binds comes first. Outside metals each face has its own zero, its vacuum level, so a change of binding energy between faces includes that of their potentials, and spectra wouldn't show it as it stands. Members can differ in their site and coverage, and their own records have the known errors."], "members": [{"member": "TiN(111), with a full layer of NH in the places of the next N", "note": "1s of F in HfF4, bonded to Hf; counted from free HfF4's F bonded to Hf; its sort is unchecked against measurements", "r²SCAN": -6.43, "RPBE": -6.42, "PBEsol": -6.36}, {"member": "TiN(111), with a full layer of O in the places of the next N, and H on one O in three", "note": "1s of F in HfF4, bonded to Hf; the mean of 1 at -3.78 and 3 at -3.03 in r²SCAN; counted from free HfF4's F bonded to Hf; its own record has a doubt; its sort is unchecked against measurements. With a hole in every cell the work function is under 2 eV, so the species probably draws too many electrons.", "r²SCAN": -3.22, "RPBE": -3.28, "PBEsol": -3.22}], "agreement": {"margin": 0.1, "all methods": {"on_each_member's_sign": {"agree": 2, "disagree": 0}, "on_each_pair's_order": {"agree": 1, "disagree": 0}}, "RPBE against r²SCAN": {"on_each_member's_sign": {"agree": 2, "disagree": 0}, "on_each_pair's_order": {"agree": 1, "disagree": 0}, "mean_difference": -0.025, "mean_absolute_difference_as_percent_of_the_mean_size": 0.7, "mean_absolute_difference_in_changes_between_members_as_percent_of_their_mean_size": 2.2}, "PBEsol against r²SCAN": {"on_each_member's_sign": {"agree": 2, "disagree": 0}, "on_each_pair's_order": {"agree": 1, "disagree": 0}, "mean_difference": 0.035, "mean_absolute_difference_as_percent_of_the_mean_size": 0.7, "mean_absolute_difference_in_changes_between_members_as_percent_of_their_mean_size": 2.2}}}]}